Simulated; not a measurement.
{"formula": "La2TiPt4Sn3", "space_group": "P-4m2", "property": "Mössbauer parameters", "of": {"nucleus": "119Sn"}, "method": {"name": "r²SCAN", "program": "dft", "known_error": "In our tests its isomer shifts missed 27 measured ones by 0.12 mm/s on average, and its splittings were typically a quarter off, and too large for tin(II)."}, "notes": ["The parameters are for atoms at rest. Velocities are for the γ ray of 23.87 keV. The splitting has the sign of eQVzz, for the excited level's tabulated quadrupole moment Q of −132 mb (Stone, IAEA, INDC(NDS)-0833, 2021). A site's number counts its element's sites in the structure's order.", "The hyperfine field rests on the calculated magnetic order, leaves out its orbital and dipolar parts, and isn't given as a value. At Sb in Pd₂MnSb it was 15% too large (Phys. Rev. C 13, OSTI 7362589).", "The isomer shift is against CaSnO₃ or SnO₂, from the density at the nucleus by a straight line that is fitted to the measured shifts of 27 sites. How well it ranks similar crystals hasn't been tested.", "Spin–orbit coupling is left out, which can move the gradients at and beside Pt and Sn. In our tests it moved some heavy elements' by next to nothing, and Bi's in Bi₂Se₃ by over half.", "The gradients are those of the magnetic state, whose order, uneven filling of the orbitals or slight distortion can give a site a gradient or an asymmetry that the structure's symmetry forbids.", "The remaining notes are on the crystal's structure and ground state.", "r²SCAN can give a metal moments that are too large, or that the real one lacks, and can choose the wrong order."], "values": {"sites": {"Sn1": {"isomer_shift_mm_per_s": 1.39, "quadrupole_splitting_mm_per_s": -0.32, "Vzz_1e21_V_per_m2": 3.83, "asymmetry": 0, "Vzz_axis": "along c", "contact_hyperfine_field_T": null}, "Sn2": {"isomer_shift_mm_per_s": 1.56, "quadrupole_splitting_mm_per_s": 0.19, "Vzz_1e21_V_per_m2": -2.26, "asymmetry": 0.19, "Vzz_axis": "along c (towards a neighbouring Pt)", "contact_hyperfine_field_T": null}}, "mean_isomer_shift_mm_per_s": 1.5}, "structure": {"cell": {"a": 4.547, "c": 10.739}, "sites": [["La", "2g", 0, 0.5, 0.2553], ["Ti", "1a", 0, 0, 0], ["Pt", "1c", 0.5, 0.5, 0.5], ["Pt", "1d", 0, 0, 0.5], ["Pt", "2g", 0, 0.5, 0.8734], ["Sn", "1b", 0.5, 0.5, 0], ["Sn", "2g", 0, 0.5, 0.6301]], "relaxed_in": "r²SCAN", "starting_structure": "a calculated one from the Alexandria database"}, "ground_state": {"method": "r²SCAN", "program": "dft", "energy_above_hull_meV_per_atom": 82, "magnetic_order": "antiferromagnetic"}, "notes_on_the_results": {"notes": ["At Sn1 the calculation gives a contact hyperfine field of size 7.8 T.", "At Sn2 the calculation gives a contact hyperfine field of size 4.9 T.", "By Löwdin's projections, Sn1's valence shell holds 1.37 s and 3.15 p electrons, of which the p orbital along the axis of Vzz holds 1.00 electrons, and the two across it 1.08 each on average; Sn2's valence shell holds 1.38 s and 2.91 p electrons, of which the p orbital along the axis of Vzz holds 0.96 electrons, and the two across it 0.98 each on average. These counts move charge from anions to cations, so they compare only between sites with like neighbours, and to about 0.03 electron. In our tests an imbalance of under 0.2 electron followed the gradient poorly. In a few test crystals an s electron was worth about +3.6 mm/s of shift, and a p electron −0.4."]}, "run_times": {"this_property": ["r²SCAN single point with electric field gradients, 2 runs (20 atoms, spin-polarised): 2.5 min (256 k-points) and 3.5 min (392 k-points) on 16 vCPUs (Intel Xeon).", "r²SCAN single point (20 atoms, 256 k-points, spin-polarised): 3.8 min on 16 vCPUs (Intel Xeon).", "Together these used 2.6 vCPU-hours."]}}